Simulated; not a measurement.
{"formula": "GaPu3S6", "space_group": "Cmc2_1", "property": "magnetic ordering temperature, exchange couplings and magnons", "method": {"name": "r²SCAN fit to collinear orders' energies, with a classical Monte Carlo", "program": "The DFT code and UppASD 6.0.2", "known_error": "Our tests had too few crystals with such spins to give its error."}, "notes": ["The couplings are from the energies of collinear orders, with the relaxed crystal held. 47 runs were made, in cells of up to 40 atoms. The k-meshes have 24 to 48 points.", "The Curie–Weiss temperature is much rougher than an ordering temperature, and can have the wrong sign where couplings compete.", "With the same couplings, quantum spins S would have mean-field and Curie–Weiss temperatures (S + 1)/S times as large as these classical ones.", "An element's sites are numbered as they come in the structure.", "The remaining notes are on the crystal's structure and ground state.", "A partly filled 5f shell has several states in r²SCAN, and a calculation can end in one that is up to 0.1 eV per atom above the lowest, with another gap and another ranking of the magnetic orders.", "r²SCAN puts the filled 5f levels of plutonium too high and the empty ones too low, so the real gap may be much wider than r²SCAN's.", "r²SCAN can choose the wrong magnetic order, or give one to a crystal that really has none."], "caution": "Some of these results are doubtful; see the notes after them.", "values": {"curie_temperature_K": null}, "structure": {"cell": {"a": 10.848, "b": 13.625, "c": 6.572}, "sites": [["Ga", "4a", 0, 0.1955, 0], ["Pu", "4a", 0, 0.3938, 0.3881], ["Pu", "8b", 0.1863, 0.101, 0.453], ["S", "4a", 0, 0.0403, 0.1365], ["S", "4a", 0, 0.2139, 0.6568], ["S", "8b", 0.16, 0.4775, 0.6705], ["S", "8b", 0.1635, 0.2632, 0.1684]], "relaxed_in": "r²SCAN", "starting_structure": "a calculated one from the Alexandria database"}, "ground_state": {"method": "r²SCAN", "program": "dft", "energy_above_hull_meV_per_atom": 0, "magnetic_order": "ferromagnetic"}, "notes_on_the_results": {"notes": ["The fit is too poor for any of the figures below to be given as a value. Such a misfit comes from couplings of more than two spins, from orbitals that are filled differently in different orders, or from longer couplings than could be fitted.", "They are fitted to E = −Σ J e·e over pairs of unit vectors, so a positive J favours parallel spins. There are 7 couplings, out to 5.0 Å, which take in those of longer bonds. Of the couplings, 3 are too small to tell from none, and taken as none. The fit misses the energies by 5.2 meV per spin, where those energies span 42 meV per spin. The spins are Pu1 5.0 and Pu2 5.0 μB, by the orders' net moments. Spin–orbit coupling is left out, and the functional describes the f moments of Pu badly, so what follows may be far from the truth.", "The chief couplings in meV, each with the first atom's number of such neighbours: Pu2–Pu2 +7.09 (2 at 4.29 Å); Pu1–Pu2 +5.63 (2 at 4.44 Å), +4.98 (2 at 4.44 Å), +4.74 (2 at 4.49 Å).", "All of one atom's couplings add up to: Pu1 +30.7, Pu2 +29.5 meV.", "In the model this order is stable against every small turn, so no spiral, canting or other order lies lower.", "In a classical Monte Carlo (UppASD) it orders at 76 K, against 116 K in mean field. The Curie–Weiss temperature is +116 K for these classical spins.", "Magnons, by UppASD's linear spin-wave theory without anisotropy: their band is 19 meV wide, and the stiffness D of ħω = Dq² is 31 meV Å², the geometric mean of three principal values that run from 26 to 38. That is an exchange stiffness A of 0.76 pJ/m.", "The remaining notes are on the crystal's structure and ground state.", "The ground state's moments on plutonium are the spins alone, without the orbital moments that spin–orbit coupling brings. The real moments on plutonium, and their order, may be quite different, or they may vanish."]}, "run_times": {"this_property": ["r²SCAN single point, 44 runs (spin-polarised): from 63 s (20 atoms, 48 k-points) to 45 min (40 atoms, 30 k-points) on 16 vCPUs, summing to 7.2 h.", "r²SCAN single point, 3 runs (40 atoms, 30 k-points, spin-polarised): 17 to 22 min each on 32 vCPUs, summing to 59 min.", "r²SCAN single point, with its SCF unconverged, 4 runs (spin-polarised): from 2.5 min (20 atoms, 48 k-points) to 22 min (40 atoms, 30 k-points) on 16 vCPUs, summing to 54 min.", "UppASD, classical Heisenberg Monte Carlo temperature scan with the model's ground state and spin waves (6 spins and 16 couplings per cell, supercells of some thousands of spins): 21 s on 16 vCPUs (AMD EPYC).", "Together these used 162 vCPU-hours."]}}